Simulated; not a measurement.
{"formula": "Na4ScRh3O8", "space_group": "R-3m", "property": "band gap", "method": {"name": "HSE06, without phonons or spin–orbit coupling, but for the values that name the coupling", "program": "dft", "known_error": "In our tests on 13 compounds of Ru, Rh or Os without moments, to which it gave under 2.3 eV, HSE06's gap was always wider than the measured one, by 0.35 eV on average."}, "notes": ["Whether the gap is direct is left open, since the calculated cell is nearly 4 copies of a smaller one, whose bands it folds together.", "If this gap lies between the filled and the empty d levels of Rh, excitations within that shell can absorb light far below it."], "structure": {"cell": {"a": 6.176, "c": 15.848}, "sites": [["Na", "3a", 0, 0, 0], ["Na", "9e", 0.5, 0, 0], ["Sc", "3b", 0, 0, 0.5], ["Rh", "9d", 0.5, 0, 0.5], ["O", "6c", 0, 0, 0.2321], ["O", "18h", 0.1648, 0.8352, 0.0967]], "relaxed_in": "r²SCAN", "starting_structure": "a calculated one from the Alexandria database"}, "values": {"band_gap_eV": 3.16, "gap_type": null, "least_direct_gap_eV": null, "band_gap_with_spin_orbit_eV": 3.16}, "ground_state": {"method": "r²SCAN", "program": "dft", "energy_above_hull_meV_per_atom": 10, "band_gap_eV": 1.64, "magnetic_order": "none"}, "notes_on_the_results": {"notes": ["Spin–orbit coupling doesn't change the gap in r²SCAN on this structure, and so is taken not to change HSE06's."]}, "run_times": {"this_property": ["HSE06 single point (16 atoms, 4×4×4 k-mesh): 8 s on 16 vCPUs (AMD EPYC).", "r²SCAN+SOC single point with band energies (16 atoms, 4×4×4 k-mesh, with a search for the band edges over many further k-points): 4 s on 16 vCPUs (AMD EPYC).", "Together these used 3.2 vCPU-minutes.", "Of these, the runs added for a study of the band edges with spin–orbit coupling (methods run: r²SCAN+SOC) used 64 vCPU-seconds.", "A calculation may also rest on runs that weren't added for it."]}}